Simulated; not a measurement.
{"formula": "Ba2InPbP", "space_group": "P2_1/m", "property": "plasma frequency and Fermi velocity", "method": {"name": "r²SCAN+rVV10", "program": "The DFT code and BoltzTraP2 26.3.1", "known_error": "In our tests on 28 metals, its plasma frequencies missed the measured ones by 13% in the median and were mostly too high, most of all in the magnets Fe and FeSn, at 1.7 and 2.6 times the measured."}, "notes": ["BoltzTraP2 interpolated the bands from 1145 irreducible k-points. The sums over the Fermi surface are at 300 K, without spin–orbit coupling. The plasma frequency is Drude's, unscreened. All electrons are taken to have one mean free path λ, which isn't calculated. Correlations that make electrons heavier are left out."], "caution": "Some of these results are doubtful; see the notes after them.", "values": {"plasma_frequency_eV": 0.33, "rms_fermi_velocity_1e5_m_per_s": 2.63, "resistivity_times_mean_free_path_1e-16_ohm_m2": null, "lowest_plasma_frequency_eV": 0.16, "highest_plasma_frequency_eV": 0.5, "resistivity_times_mean_free_path_along_best_axis_1e-16_ohm_m2": 722, "resistivity_times_mean_free_path_along_worst_axis_1e-16_ohm_m2": null}, "structure": {"cell": {"a": 8.096, "b": 4.768, "c": 9.991, "beta": 106.52}, "sites": [["Ba", "2e", 0.1807, 0.25, 0.3908], ["Ba", "2e", 0.2299, 0.25, 0.9743], ["In", "2e", 0.519, 0.25, 0.7298], ["Pb", "2e", 0.6904, 0.25, 0.3037], ["P", "2e", 0.8388, 0.25, 0.8264]], "relaxed_in": "r²SCAN+rVV10", "starting_structure": "a calculated one from the Alexandria database"}, "ground_state": {"method": "r²SCAN+rVV10", "program": "dft", "energy_above_hull_meV_per_atom": 32, "magnetic_order": "none"}, "notes_on_the_results": {"notes": ["The plasma frequency is 0.50 eV along b, 0.22 at 3° from [101] and 0.16 at 15° from [10−1], with a root mean square of 0.33. On their own k-mesh, these sums have 0.022 states per eV and atom at the Fermi level.", "The resistivity times λ is 722 × 10⁻¹⁶ Ω m² along b, 2100 at 4° from [101] and 3600 at 8° from [10−1], with a harmonic mean of 1400. A product of over 999 isn't given as a value, since it is only rough, and the k-mesh's noise can make it far too low.", "A plasma frequency under 0.2 eV may be mostly the k-mesh's noise.", "In this method it has few carriers, whose number rests on a slight overlap of the bands, so these figures are only rough.", "The remaining notes are on the crystal's structure and ground state.", "The ground state's bands, in r²SCAN+rVV10, touch or overlap only slightly, and that functional can close a real gap.", "Spin–orbit coupling takes the ground state's density of states at the Fermi level from 0.03 to 0.07 per eV per atom."]}, "run_times": {"this_property": ["r²SCAN+rVV10 single point with band energies, 7 runs (10 atoms, 120 k-points): from 13 s (bands at 63 k-points) to 58 s (bands at 1,145 k-points) on 16 vCPUs, summing to 3.7 min.", "BoltzTraP2, band interpolation and Boltzmann transport, 4 runs (10 atoms): from 2 s (3 bands, 155 irreducible k-points) to 5 s (4 bands, 1,145 irreducible k-points) on 4 vCPUs (AMD EPYC), summing to 13 s.", "Together these used 60 vCPU-minutes."]}}